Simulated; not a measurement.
{"material": "amorphous Si₄₆Te₃₁S₂₃", "family": "selector and phase-change alloys", "design": {"base": "Si", "second": "Te", "second_percent": 31, "third": "S", "third_percent": 23, "fourth": null, "fourth_percent": 0}, "nominal_atomic_percent": {"S": 23.0, "Si": 46.0, "Te": 31.0}, "method": "One cell of this glass, which learned potentials quenched from the melt and DFT then relaxed. One cell's values scatter about the glass's. The melts were cooled under a load, which was chosen to bring six trial glasses near their measured densities. So fast a quench leaves more disorder than a real glass has, and the composition may really crystallise or unmix. VASP then calculated the cells in r²SCAN+rVV10 at one k-point, without spin. A cell counts as relaxed if no force is over 0.15 eV/Å. A learned potential proposes how the ions follow a strain or a field, and directions in which it slides are pinned. That can leave one cell's modulus a fifth too high. The moduli are Voigt's averages, an upper bound. Neighbours are counted within 0.4 Å of the sum of their covalent radii but not across four-membered rings, and their means are over the atoms. The mean bond length averages each kind of bond's median. The formation energy is from the elements' crystals and molecules, whose runs had their own cutoff and k-meshes, with no correction. The electrons' responses are plain r²SCAN's. The spectrum is of independent electrons on a finer mesh, with the empty bands raised by HSE06's shift. Tauc's line is fitted where α is 100,000 to 400,000 per cm. The index is at 1550 nm, from that spectrum alone. The index leaves out the defects' absorption, below the Tauc gap or under 0.25 eV in r²SCAN. A nearly gapless cell's index can be a fifth from the others'.", "check_against_measurements": {"summary": "Against measurements on chalcogenide films and glasses, this method's mean error, and its root-mean-square error in a change, were: density 3% low and 4% (32 cases, and 1 with no value); Young's modulus 14% low and 20% (32 cases); index 7% high and 11% (18 cases); dielectric constant κ 4% high and 24% (8 cases, and 2 with no value); Tauc gap 22% low and 29% (27 cases). Over amorphous materials of all sorts, they were 1% high and 2% for 50 bond lengths, and 1% high and 13% for 53 coordination numbers. Between like materials the Tauc gap did no better than predicting no change. There were too few cases to judge dielectric constant κ. No formation energy or thermal conductivity was compared.", "properties": {"density": {"bar": "met", "least_change_taken_as_resolved": "10%"}, "Young's modulus": {"bar": "missed, with an error in a change of 20%, against a bar of 13% and 44% for predicting no change", "least_change_taken_as_resolved": "22%"}, "refractive index": {"bar": "missed, with an error in a change of 11%, against a bar of 3.5% and 22% for predicting no change", "least_change_taken_as_resolved": "13%"}, "mean bond length": {"bar": "missed, with an error in a change of 2.7% among films, against a bar of 2% and 22% for predicting no change", "least_change_taken_as_resolved": "4%"}, "mean coordination number": {"bar": "missed, with an error in a change of 13% (15% among films), against a bar of 10% and 69% for predicting no change", "least_change_taken_as_resolved": "17%"}}, "failed": {"Tauc gap, between like materials": "an error in a change of 29%, against a bar of 9% and 24% for predicting no change"}}, "atoms_in_the_cell": {"S": 23, "Si": 46, "Te": 31}, "density_g_per_cm3": 3.406, "youngs_modulus_gpa": 29.98, "mean_coordination": 2.92, "mean_bond_length_angstrom": 2.369, "formation_energy_ev_per_atom": -0.187, "bulk_modulus_gpa": 20.128, "shear_modulus_gpa": 11.975, "failures": [], "structure_from_the_learned_potential": {"cubic_cell_side_angstrom": 14.303, "positions_angstrom": {"S": [[0.456, 7.018, 11.761], [12.61, 7.627, 6.738], [12.045, 2.091, 11.574], [4.441, 0.282, 11.602], [5.084, 8.92, 10.23], [2.594, 11.696, 11.678], [14.269, 14.171, 7.234], [12.418, 10.541, 4.777], [6.519, 5.364, 9.795], [1.056, 9.279, 5.251], [7.016, 7.096, 12.962], [6.535, 1.398, 1.507], [12.174, 7.007, 3.216], [0.317, 0.351, 0.368], [3.408, 5.76, 7.166], [4.836, 0.916, 4.568], [8.886, 3.126, 10.437], [11.812, 13.704, 2.107], [12.551, 3.457, 3.42], [7.585, 0.649, 12.67], [5.967, 11.814, 12.397], [5.582, 3.972, 12.83], [13.31, 4.86, 9.83]], "Si": [[0.127, 3.903, 2.444], [10.549, 7.976, 6.228], [3.564, 3.394, 9.913], [9.509, 9.917, 7.077], [7.227, 2.027, 9.632], [8.937, 11.549, 3.62], [11.407, 5.089, 2.634], [2.831, 2.095, 8.102], [0.674, 1.341, 8.684], [4.048, 7.1, 10.786], [7.923, 0.048, 2.482], [5.74, 3.528, 10.732], [5.125, 6.108, 12.689], [2.956, 3.935, 4.15], [6.393, 13.671, 11.414], [10.197, 7.507, 3.939], [0.97, 5.349, 10.493], [3.026, 5.564, 9.272], [14.003, 10.468, 8.511], [11.289, 12.734, 8.862], [1.263, 12.843, 1.094], [7.744, 6.7, 10.986], [9.458, 13.888, 12.552], [4.088, 12.781, 12.69], [10.525, 1.821, 10.082], [9.771, 13.913, 10.195], [13.61, 3.24, 8.439], [7.553, 13.931, 9.362], [0.451, 10.943, 14.253], [13.518, 9.53, 6.334], [10.502, 10.52, 9.119], [0.01, 10.383, 3.713], [2.55, 3.871, 6.494], [7.349, 9.158, 7.546], [5.815, 0.552, 6.474], [2.058, 8.335, 11.252], [7.181, 12.96, 7.084], [13.685, 12.855, 8.876], [2.192, 10.01, 12.948], [6.263, 2.133, 3.512], [9.118, 11.974, 5.979], [11.128, 1.117, 13.272], [12.609, 13.939, 0.097], [7.182, 8.641, 9.817], [9.78, 13.017, 1.902], [11.457, 4.767, 0.35]], "Te": [[8.771, 9.178, 2.696], [9.25, 11.826, 14.064], [0.553, 14.164, 10.696], [1.971, 9.413, 8.887], [4.005, 9.374, 0.336], [9.075, 5.28, 3.501], [11.29, 2.624, 7.817], [3.627, 6.63, 0.332], [1.811, 2.067, 2.888], [6.587, 12.315, 3.154], [10.725, 6.983, 13.686], [1.102, 12.649, 3.593], [3.753, 13.06, 0.848], [5.344, 4.473, 3.426], [6.999, 7.013, 6.264], [8.549, 1.546, 4.432], [6.568, 2.849, 7.301], [9.315, 6.133, 7.479], [1.914, 3.378, 11.82], [10.971, 13.561, 6.474], [9.831, 2.82, 0.286], [12.82, 11.866, 12.918], [13.971, 9.166, 1.537], [5.58, 10.962, 7.161], [8.608, 10.511, 10.816], [3.849, 14.1, 7.839], [0.061, 4.204, 6.279], [12.45, 9.259, 10.084], [10.241, 6.336, 11.049], [13.906, 4.32, 14.299], [1.466, 5.858, 3.388]]}}, "structure_relaxed_by_dft": {"cubic_cell_side_angstrom": 14.289, "positions_angstrom": {"S": [[0.453, 7.016, 11.795], [12.58, 7.604, 6.78], [12.044, 2.139, 11.58], [4.439, 0.289, 11.567], [5.093, 8.903, 10.242], [2.613, 11.665, 11.599], [14.24, 14.184, 7.234], [12.393, 10.486, 4.777], [6.489, 5.359, 9.75], [1.049, 9.247, 5.247], [7.042, 7.026, 12.945], [6.53, 1.426, 1.515], [12.218, 6.961, 3.297], [0.316, 0.349, 0.369], [3.397, 5.78, 7.189], [4.834, 0.905, 4.582], [8.858, 3.123, 10.463], [11.803, 13.688, 2.113], [12.541, 3.409, 3.407], [7.571, 0.644, 12.677], [5.958, 11.801, 12.345], [5.542, 3.954, 12.792], [13.296, 4.883, 9.827]], "Si": [[0.125, 3.863, 2.44], [10.538, 7.973, 6.243], [3.552, 3.381, 9.886], [9.504, 9.91, 7.075], [7.225, 2.029, 9.616], [8.924, 11.554, 3.631], [11.431, 5.079, 2.641], [2.825, 2.103, 8.088], [0.667, 1.362, 8.678], [4.043, 7.099, 10.803], [7.901, 0.058, 2.471], [5.723, 3.522, 10.697], [5.123, 6.09, 12.67], [2.965, 3.912, 4.18], [6.384, 13.668, 11.4], [10.236, 7.522, 3.955], [0.963, 5.35, 10.511], [3.011, 5.561, 9.287], [13.974, 10.48, 8.496], [11.266, 12.714, 8.855], [1.237, 12.808, 1.068], [7.75, 6.657, 10.96], [9.459, 13.905, 12.551], [4.078, 12.759, 12.635], [10.521, 1.854, 10.093], [9.776, 13.927, 10.187], [13.596, 3.262, 8.449], [7.555, 13.934, 9.362], [0.422, 10.917, 14.201], [13.505, 9.497, 6.344], [10.475, 10.512, 9.117], [14.274, 10.327, 3.711], [2.563, 3.883, 6.512], [7.354, 9.15, 7.542], [5.824, 0.549, 6.474], [2.042, 8.329, 11.26], [7.201, 12.959, 7.098], [13.655, 12.855, 8.859], [2.189, 10.018, 12.917], [6.255, 2.132, 3.524], [9.117, 11.96, 5.981], [11.116, 1.162, 13.262], [12.586, 13.958, 0.105], [7.18, 8.594, 9.797], [9.766, 13.032, 1.91], [11.455, 4.766, 0.356]], "Te": [[8.887, 9.199, 2.656], [9.264, 11.824, 14.06], [0.518, 14.174, 10.69], [1.926, 9.358, 8.866], [3.976, 9.392, 0.336], [9.082, 5.32, 3.46], [11.265, 2.665, 7.823], [3.649, 6.63, 0.346], [1.813, 2.043, 2.927], [6.57, 12.288, 3.116], [10.739, 6.975, 13.654], [1.079, 12.584, 3.568], [3.733, 13.04, 0.814], [5.315, 4.466, 3.396], [6.994, 7.02, 6.213], [8.545, 1.554, 4.439], [6.58, 2.852, 7.28], [9.285, 6.111, 7.46], [1.903, 3.336, 11.789], [11.002, 13.52, 6.454], [9.774, 2.878, 0.236], [12.779, 11.88, 12.894], [13.91, 9.154, 1.503], [5.602, 10.961, 7.158], [8.606, 10.456, 10.826], [3.842, 14.096, 7.832], [0.079, 4.25, 6.302], [12.435, 9.272, 10.09], [10.252, 6.322, 11.023], [13.888, 4.234, 14.273], [1.475, 5.816, 3.37]]}}, "run_times": ["melt and quench on a learned NEP in LAMMPS, and an anneal on PET-MAD-S 1.6, 6 runs (100 atoms): 1,048 to 1,180 s each on 4 vCPUs (AMD EPYC).", "r²SCAN+rVV10 relaxation in VASP, 6 runs (100 atoms): 380 to 1,916 s each on 16 vCPUs (AMD EPYC).", "r²SCAN response to a field in VASP, 4 runs (100 atoms): 939 to 2,521 s each on 16 vCPUs (AMD EPYC, Intel Xeon).", "r²SCAN+rVV10 force constants in VASP, 4 runs (100 atoms): 480 to 782 s each on 16 vCPUs (AMD EPYC, Intel Xeon).", "r²SCAN+rVV10 elastic constants in VASP, 6 runs (100 atoms): 991 to 1,539 s each on 16 vCPUs (AMD EPYC).", "HSE06 levels in VASP, 4 runs (100 atoms): 127 to 164 s each on 16 vCPUs (AMD EPYC, Intel Xeon).", "r²SCAN optical spectrum in VASP, 4 runs (100 atoms): 672 to 837 s each on 16 vCPUs (AMD EPYC, Intel Xeon)."]}